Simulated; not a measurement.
{"formula": "Ca6RuO8", "space_group": "Fm-3m", "property": "relaxed structure and formation energy", "method": {"name": "r²SCAN", "program": "dft", "known_error": "On oxides and halides in our tests, it missed measured formation enthalpies by 0.07 eV per atom and volumes by 1% on average. Its competing phases and elements may have used any of our builds. Put on one zero, their energies agreed within 0.13 meV per atom in nine of ten, but about one magnetic run in fifty ended in another state."}, "notes": ["A learned potential took the relaxation's first steps, and DFT finished it. No distortion of lower symmetry was looked for, except any that an order of spins or orbitals brings, so the crystal may be unstable against one.", "The hull is built from a list of measured and predicted phases of these elements, in the same method. Most of those were relaxed by a learned potential and then loosely by DFT, which in a few left the potential's cell as it was.", "In our tests the cohesive energies of 22 transition metals missed by 0.4 eV per atom on average, and a compound carries its elements' errors in proportion.", "A label such as O1 counts that element's sites, in the structure's order.", "The formation energy is relative to fcc Ca, hcp Ru and O₂ molecules.", "Our list of phases has no other structure of this formula, so none was compared.", "Its gap is called direct or indirect in the zone of the magnetic cell, which is twice as large as the crystal's primitive cell and folds its bands.", "The calculation leaves out spin–orbit coupling, which is strong on Ru, and can change or remove the moments, and with them the order and any gap.", "r²SCAN can choose the wrong magnetic order, or give one to a crystal that really has none."], "caution": "Some of these results are doubtful; see the notes after them.", "structure": {"cell": {"a": 9.431}, "sites": [["Ca", "24d", 0, 0.25, 0.25], ["Ru", "4a", 0, 0, 0], ["O", "8c", 0.25, 0.25, 0.25], ["O", "24e", 0.2183, 0, 0]], "relaxed_in": "r²SCAN", "before_relaxation": {"source": "a calculated one, made by putting other elements into a structure from the Materials Project or the Crystallography Open Database and relaxing it with the learned potential PET-OMat", "space_group": "Fm-3m", "cell": {"a": 9.513}, "sites": [["Ca", "24d", 0, 0.25, 0.25], ["Ru", "4a", 0, 0, 0], ["O", "8c", 0.25, 0.25, 0.25], ["O", "24e", 0.2178, 0, 0]]}}, "values": {"formation_energy_eV_per_atom": -2.827, "energy_above_hull_meV_per_atom": 10, "cohesive_energy_eV_per_atom": 5.6, "band_gap_eV": 0.49, "gap_is_direct": false, "least_direct_gap_eV": 0.56, "density_g_per_cm3": 3.72, "volume_Å3_per_atom": 13.98, "magnetic_order": "antiferromagnetic", "kind_of_order_is_decided_in_this_method": true, "net_moment_μB_per_formula_unit": 0.0, "dimensions_of_bonding": 3, "is_polar": false, "nearest_neighbours_Å": {"Ru–O": 2.06, "Ca–O": 2.36}, "neighbours": {"Ca": "6 O (2 at 2.36 and 4 at 2.38 Å) [CaO₆ octahedron, angles 76 to 104°]", "Ru": "6 O at 2.06 Å [RuO₆ octahedron]", "O1": "6 Ca at 2.36 Å", "O2": "1 Ru at 2.06 Å and 4 Ca at 2.38 Å"}, "shortest_distances_of_other_pairs_Å": {"Ca–Ca": 3.33, "Ca–Ru": 3.33}, "lowest_mixture_of_other_formulas": [{"formula": "CaO", "space_group": "Fm-3m", "share_of_atoms": 0.667, "formation_energy_eV_per_atom": -3.219, "structure_is_from": "the Materials Project"}, {"formula": "CaRuO3", "space_group": "Pnma", "share_of_atoms": 0.333, "formation_energy_eV_per_atom": -2.075, "structure_is_from": "the Materials Project"}], "energy_above_that_mixture_meV_per_atom": 10}, "notes_on_the_results": {"notes": ["Through its 6 O, Ca shares edges with 8 Ca and 2 Ru, and corners with 6 Ca (Ca–O–Ca 166 to 180°). Through its 6 O, Ru shares edges with 12 Ca.", "In its magnetic order, a distortion strains the crystal by up to 0.5% and shifts atoms by up to 0.05 Å, which is averaged out in the structure that is given. Before that averaging, Ru has 6 O (2 at 2.00 and 4 at 2.09 Å).", "Without a U, the gap in r²SCAN of a compound with moments on an open d shell can be several times too narrow."]}, "run_times": {"relaxation_and_ground_state": ["The learned potential PET-MAD, first guess at the structure, which DFT may not use (15 atoms): 11 s on 4 vCPUs (AMD EPYC).", "r²SCAN single point, 6 runs (15 atoms, spin-polarised): from 9 s (128 k-points, light settings) to 22 s (432 k-points) on 4 vCPUs (AMD EPYC), summing to 85 s.", "r²SCAN single point (30 atoms, 64 k-points, spin-polarised, light settings): 18 s on 16 vCPUs (AMD EPYC).", "r²SCAN relaxation (15 atoms, 6×6×6 k-mesh, spin-polarised, 3 steps): 17 s on 16 vCPUs (AMD EPYC).", "r²SCAN single point, 4 runs (15 atoms): from 5 s (5×5×5 k-mesh, light settings) to 19 s (192 k-points, spin-polarised) on 4 vCPUs (AMD EPYC), summing to 48 s.", "r²SCAN single point, 4 runs (30 atoms, spin-polarised): from 9 s (64 k-points, light settings) to 14 s (96 k-points) on 16 vCPUs (AMD EPYC), summing to 47 s.", "r²SCAN relaxation, 2 runs (spin-polarised): 15 s (15 atoms, 5×5×5 k-mesh, 8 steps) and 18 s (30 atoms, 75 k-points, 5 steps) on 16 vCPUs (AMD EPYC).", "r²SCAN single point with band energies, 2 runs (30 atoms, 96 k-points, spin-polarised): 16 s (bands at 10 k-points) and 22 s (bands at 40 k-points) on 16 vCPUs (AMD EPYC).", "Together these used 50 vCPU-minutes."]}}